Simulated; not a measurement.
{"series": "Binding of Cl⁻, to give M(I) with 2 × chloride, at a net charge of −1", "what_changes": "the element M", "about": "These values are gathered from the members' own records, and the series may have further members that aren't given here. A pair of members is compared in the methods that have both. The methods disagree on it if two put it in opposite orders, each by more than any stated margin, and it's otherwise too close to tell if one is within that margin. Signs are counted likewise. A percentage is null where the mean size is within the margin. Agreement between methods doesn't show that they're right.", "quantities": [{"quantity": "log₁₀ K of binding, with 12 outer waters", "methods_and_checks": ["Single points in def2-TZVPD and SMD water, with any CCSD(T) in a local approximation (DLPNO) and near its basis limit, on B3LYP-D4's structures and vibrations of the lowest forms that a learned potential proposed, at 25 °C. Any CCSD(T) has ωB97M-V's outer waters. All methods share their arrangements, which scatter by about 6 kJ/mol a solute, so small differences between members may be chance. Against 553 binding constants that were measured, or follow from measured constants, ωB97M-V's values with 12 outer waters were 2.5 powers of ten off on average (50% of their mean size), with a mean error of +1.8. The other methods' average misses were: PBE0-D3(BJ) 3.3, r²SCAN-D4 2.9, CCSD(T) 2.5 (on 131). Between like-charged cases that differ only in the ion or the ligand, the 2741 changes were off by 67% of their measured mean size, and 92% of the 1754 of a power of ten or more had the right sign. Within one oxidation state, the 2708 changes were off by 67% of their measured mean size, and 92% of the 1736 of a power of ten or more had the right sign. The check of ωB97M-V, whose marks were 2 powers of ten, 50% and 85%, was missed."], "members": [{"member": "Ag", "note": "[AgCl(H₂O)₃] + Cl⁻ ⇌ [AgCl₂]⁻ + 3 H₂O.", "ωB97M-V": 1.9, "PBE0-D3(BJ)": 3.6, "r²SCAN-D4": 2.7}, {"member": "Au", "note": "[AuCl(H₂O)] + Cl⁻ ⇌ [AuCl₂]⁻ + H₂O.", "ωB97M-V": 6.1, "PBE0-D3(BJ)": 5.9, "r²SCAN-D4": 5.3, "CCSD(T)": 7.4}], "agreement": {"margin": 0.5, "all methods": {"on_each_member's_sign": {"agree": 2, "disagree": 0}, "on_each_pair's_order": {"agree": 1, "disagree": 0}}, "PBE0-D3(BJ) against ωB97M-V": {"on_each_member's_sign": {"agree": 2, "disagree": 0}, "on_each_pair's_order": {"agree": 1, "disagree": 0}, "mean_difference": 0.75, "mean_absolute_difference_as_percent_of_the_mean_size": 23.7, "mean_absolute_difference_in_changes_between_members_as_percent_of_their_mean_size": 45.2}, "r²SCAN-D4 against ωB97M-V": {"on_each_member's_sign": {"agree": 2, "disagree": 0}, "on_each_pair's_order": {"agree": 1, "disagree": 0}, "mean_difference": 0.0, "mean_absolute_difference_as_percent_of_the_mean_size": 20.0, "mean_absolute_difference_in_changes_between_members_as_percent_of_their_mean_size": 38.1}}}, {"quantity": "log₁₀ K of binding, with no outer waters", "methods_and_checks": ["Single points in def2-TZVPD and SMD water, with any CCSD(T) in a local approximation (DLPNO) and near its basis limit, on B3LYP-D4's structures and vibrations of the lowest forms that a learned potential proposed, at 25 °C. Each species' form was chosen by ωB97M-V, allowing for outer waters, and so needn't be its lowest without them, or in another method. Against 553 binding constants that were measured, or follow from measured constants, ωB97M-V's values with no outer waters were 9.3 powers of ten off on average (185% of their mean size), with a mean error of +9.3. The other methods' average misses were: PBE0-D3(BJ) 10.0, r²SCAN-D4 10.1, LC-ωPBE-D3(BJ) 10.4, CCSD(T) 9.1 (on 188). Between like-charged cases that differ only in the ion or the ligand, the 2741 changes were off by 121% of their measured mean size, and 93% of the 1754 of a power of ten or more had the right sign. Within one oxidation state, the 2708 changes were off by 120% of their measured mean size, and 93% of the 1736 of a power of ten or more had the right sign. The check of ωB97M-V, whose marks were 2 powers of ten, 50% and 85%, was missed."], "members": [{"member": "Ag", "note": "[AgCl(H₂O)₂] + Cl⁻ ⇌ [AgCl₂]⁻ + 2 H₂O.", "ωB97M-V": 10.8, "PBE0-D3(BJ)": 12.2, "r²SCAN-D4": 11.9, "LC-ωPBE-D3(BJ)": 11.9, "CCSD(T)": 12.9}, {"member": "Au", "note": "[AuCl(H₂O)] + Cl⁻ ⇌ [AuCl₂]⁻ + H₂O.", "ωB97M-V": 14.1, "PBE0-D3(BJ)": 15.3, "r²SCAN-D4": 15.2, "LC-ωPBE-D3(BJ)": 14.7, "CCSD(T)": 15.4}], "agreement": {"margin": 0.5, "all methods": {"on_each_member's_sign": {"agree": 2, "disagree": 0}, "on_each_pair's_order": {"agree": 1, "disagree": 0}}, "PBE0-D3(BJ) against ωB97M-V": {"on_each_member's_sign": {"agree": 2, "disagree": 0}, "on_each_pair's_order": {"agree": 1, "disagree": 0}, "mean_difference": 1.3, "mean_absolute_difference_as_percent_of_the_mean_size": 10.4, "mean_absolute_difference_in_changes_between_members_as_percent_of_their_mean_size": 6.1}, "r²SCAN-D4 against ωB97M-V": {"on_each_member's_sign": {"agree": 2, "disagree": 0}, "on_each_pair's_order": {"agree": 1, "disagree": 0}, "mean_difference": 1.1, "mean_absolute_difference_as_percent_of_the_mean_size": 8.8, "mean_absolute_difference_in_changes_between_members_as_percent_of_their_mean_size": 0.0}, "LC-ωPBE-D3(BJ) against ωB97M-V": {"on_each_member's_sign": {"agree": 2, "disagree": 0}, "on_each_pair's_order": {"agree": 1, "disagree": 0}, "mean_difference": 0.85, "mean_absolute_difference_as_percent_of_the_mean_size": 6.8, "mean_absolute_difference_in_changes_between_members_as_percent_of_their_mean_size": 15.2}, "CCSD(T) against ωB97M-V": {"on_each_member's_sign": {"agree": 2, "disagree": 0}, "on_each_pair's_order": {"agree": 1, "disagree": 0}, "mean_difference": 1.7, "mean_absolute_difference_as_percent_of_the_mean_size": 13.7, "mean_absolute_difference_in_changes_between_members_as_percent_of_their_mean_size": 24.2}}}, {"quantity": "the product's shortest bond from the centre to that ligand, in Å", "methods_and_checks": ["B3LYP-D4 in C-PCM water, with no outer waters. Each species' form was chosen by ωB97M-V, allowing for outer waters, and so needn't be its lowest without them, or in another method."], "members": [{"member": "Ag", "note": "In [AgCl₂]⁻.", "B3LYP-D4": 2.374}, {"member": "Au", "note": "In [AuCl₂]⁻.", "B3LYP-D4": 2.321}]}]}